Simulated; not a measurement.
{"formula": "RbLaSe2", "space_group": "P6_3/mmc", "property": "relaxed structure and formation energy", "method": {"name": "r²SCAN+rVV10", "program": "dft"}, "notes": ["A learned potential took the relaxation's first steps, and DFT finished it. No distortion of lower symmetry was looked for, except any that an order of spins or orbitals brings, so the crystal may be unstable against one.", "The hull is built from a list of measured and predicted phases of these elements, in the same method. Most of those were relaxed by a learned potential and then loosely by DFT, which in a few left the potential's cell as it was.", "The formation energy is relative to bcc Rb, double hcp La and trigonal Se.", "The gap in r²SCAN+rVV10 is typically 20 to 30% too narrow, by our tests."], "structure": {"cell": {"a": 4.43, "c": 15.832}, "sites": [["Rb", "2c", "1/3", "2/3", 0.25], ["La", "2a", 0, 0, 0], ["Se", "4f", "1/3", "2/3", 0.6023]], "relaxed_in": "r²SCAN+rVV10", "before_relaxation": {"source": "a calculated one from the Alexandria database", "space_group": "P6_3/mmc", "cell": {"a": 4.467, "c": 16.021}, "sites": [["Rb", "2c", "1/3", "2/3", 0.25], ["La", "2a", 0, 0, 0], ["Se", "4f", "1/3", "2/3", 0.6007]]}}, "values": {"formation_energy_eV_per_atom": -2.084, "energy_above_hull_meV_per_atom": 0, "cohesive_energy_eV_per_atom": 4.7, "band_gap_eV": 2.63, "gap_is_direct": false, "least_direct_gap_eV": 2.9, "density_g_per_cm3": 4.72, "volume_Å3_per_atom": 33.64, "magnetic_order": "none", "dimensions_of_bonding": 3, "is_polar": false, "nearest_neighbours_Å": {"La–Se": 3.03, "Rb–Se": 3.47}, "neighbours": {"Rb": "6 Se at 3.47 Å [RbSe₆ trigonal prism]", "La": "6 Se at 3.03 Å [LaSe₆ octahedron, angles 86 to 94°]", "Se": "3 La at 3.03 Å and 3 Rb at 3.47 Å"}, "lowest_mixture_of_other_formulas": [{"formula": "La2Se3", "space_group": "Pnma", "share_of_atoms": 0.625, "formation_energy_eV_per_atom": -2.356, "structure_is_by_analogy": true}, {"formula": "Rb2Se", "space_group": "Pnma", "share_of_atoms": 0.375, "formation_energy_eV_per_atom": -1.264, "structure_is_by_analogy": true}], "energy_above_that_mixture_meV_per_atom": -137}, "measured": ["Measured on RbLaSe2 (R-3m): volume 33.60 Å³/atom (153 K, diffraction)."], "notes_on_the_results": {"notes": ["Through its 6 Se, La shares edges with 6 La. That count leaves out Rb.", "The Rb₂Se in the mixture lies 3 meV per atom below a measured form, which is in space group Fm-3m (COD 1535077).", "Another structure of this formula, a measured one (COD 4318769) in space group R-3m, lies 4 meV per atom below the crystal, which counts as a tie, and has nearly the same volume.", "No moments survive from a start with parallel spins.", "The band gap is indirect, from Γ to M. The least direct gap lies at M."], "on_the_method": {"known_error": "On compounds with a large volume per atom in our tests, it missed measured formation enthalpies by 0.06 eV per atom and volumes by 1.7% on average. Its competing phases and elements may have used any of our builds. Put on one zero, their energies agreed within 0.13 meV per atom in nine of ten, but about one magnetic run in fifty ended in another state."}}, "run_times": {"relaxation_and_ground_state": ["The learned potential PET-MAD, first guess at the structure, which DFT may not use (8 atoms): 8 s on 4 vCPUs (AMD EPYC).", "r²SCAN+rVV10 single point, 2 runs (8 atoms): 9 s (50 k-points, spin-polarised) and 10 s (243 k-points) on 4 vCPUs (Intel Xeon).", "r²SCAN+rVV10 relaxation (8 atoms, 50 k-points, 5 steps): 10 s on 4 vCPUs (Intel Xeon).", "r²SCAN+rVV10 single point with band energies, 2 runs (8 atoms, 50 k-points): 11 s (bands at 16 k-points) and 15 s (bands at 48 k-points) on 4 vCPUs (Intel Xeon).", "Together these used 4.2 vCPU-minutes."]}}